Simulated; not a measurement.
{"material": "amorphous SiO₂/largely crystalline HfO₂ with an oxide layer of 50% Al and 50% W", "family": "dipole layers between amorphous silica and largely crystalline hafnia", "design": {"dopant": "Al", "codopant": "W", "share": 50}, "added_cations_1e14_per_cm2": {"Al": 3.63, "W": 3.63}, "method": "Learned potentials made this structure. NEP89 quenched the two films, and PET-MAD relaxed them, and then, with every mass set to 25 u, melted the middle of the stack at 5000 K, held it at 3200 K for 4.5 ps, cooled it to 1400 K in 9 ps and then to 100 K, and relaxed it. r²SCAN at 500 eV (PAW, Γ point, dipole correction) then relaxed it for up to 12 steps, towards 0.12 eV/Å. Atoms tagged 0 stayed where the potentials put them, and those tagged 2 moved as one body. The undoped stacks' and crystalline oxides' values were calculated beforehand in the DFT code, with the same PAW files. A threshold shift is the vacuum step of a blank, which is the same stack with a layer of HfO₂, less this stack's.", "check_against_measurements": "This method missed its check: for six elements, differences between mean shifts were 0.32 V off, where 0.25 was allowed and predicting no change gives 0.44. That supports a large change's direction, and not its size. The other quantities are unchecked. Measured with Al alone, in other stacks: +40 mV for each 10¹⁴/cm² (Suarez-Segovia et al., IEEE Electron Device Letters), and +0.12 V for 0.56 nm of its oxide (Zheng et al., IEEE Transactions on Electron Devices, 2022). No measured shift was compared for W.", "limits": "There is no silicon channel, gate metal or fixed charge, and the layer was put at the interface by hand. The potentials have no explicit long-range electrostatics. PET-MAD's energies favour large dipoles more than r²SCAN's do, so it probably exaggerates differences between layers. The slab's free faces can set its gap. The melt's height is fixed by an assumed volume for each oxide, which the added thickness mostly repeats.", "note": "This is one small glass. Its step scatters from glass to glass by 0.6 to 1.2 V, depending on the layer, so only the mean of many is a prediction. A state's shares are as the DFT code divides it among the atoms, and another division would give other shares.", "zero_of_the_shifts": "The blank only adds HfO₂ to HfO₂, which should shift nothing, yet its vacuum step lies 0.26 ± 0.05 V from that of the stack with no layer, for an unknown cause. So the zero of these shifts is unsure by about that much, and those from the blank were mostly more negative than the measured ones.", "threshold_shift_of_all_cells_V": {"mean": 0.095, "standard_error": 0.073, "cells": 124, "mean_from_the_stack_with_no_layer": 0.362}, "r2SCAN": {"vacuum_step_hafnia_less_silica_eV": -0.719, "slab_gap_eV": 3.014, "highest_filled_state_shares": {"Si": 0.01, "O": 0.95, "Hf": 0.01, "W": 0.01, "Al": 0.02}, "lowest_empty_state_shares": {"Si": 0.0, "O": 0.36, "Hf": 0.06, "W": 0.58, "Al": 0.0}, "threshold_shift_V": -0.242, "largest_force_left_eV_per_angstrom": 0.095, "dopants": {"Al": {"effective_coordination_number": 3.89, "oxygen_bond_angstrom": 1.797, "share_of_its_oxygens_on_Si": 0.31, "share_of_its_oxygens_on_Hf": 0.38}, "W": {"effective_coordination_number": 4.68, "oxygen_bond_angstrom": 1.852, "share_of_its_oxygens_on_Si": 0.05, "share_of_its_oxygens_on_Hf": 0.6}}, "Si_O_Si_bridges": 45, "oxygens_on_one_Si": 6, "O_O_bonds": 0}, "structure_from_the_learned_potentials": {"cell_angstrom": [10.5, 10.5, 30.0], "elements": "Si O Si O O Si Si O Si O O O O Si O Si O O O O Si O Si O O Si Si Si O O O O Si O O Si O O O Si O O O Si O Si O O O O O O O Si Si O O O O O O O Si Si Si O Si O O Si O O Hf Hf Hf Hf Hf O O O Hf Hf O Hf Hf O O O O O O Hf O O O O O O Hf Hf O Hf O O O O O O Hf O O O Hf O Hf O Hf Hf O O O O O Hf O Hf O O O O O Hf Hf O Hf Hf O O O O O O O O O O O O O O O W O O Al O O Al W O O Al Al W O O O O W O", "tags": "11110010100100000000010111100001010100101010001010110011000111111111001122212222211122112112121211111212111212122212112122121212122112212111212211111111111111111111111111", "positions_angstrom": [[7.001, 4.756, 9.237], [4.831, 2.631, 12.157], [1.081, 1.059, 11.192], [8.614, 10.478, 12.897], [0.617, 8.298, 5.937], [5.634, 7.336, 8.617], [5.216, 4.06, 11.545], [6.863, 6.361, 9.067], [8.014, 8.943, 12.948], [8.092, 10.269, 8.013], [0.619, 5.64, 6.072], [4.861, 7.778, 9.934], [3.835, 1.949, 5.446], [0.667, 4.243, 6.903], [4.625, 6.351, 7.791], [8.202, 0.136, 6.419], [4.425, 3.103, 7.688], [7.179, 9.641, 5.607], [0.771, 4.534, 8.501], [8.822, 2.155, 8.647], [4.677, 1.736, 8.526], [5.665, 4.148, 9.988], [8.435, 2.931, 7.28], [2.614, 8.935, 9.712], [6.533, 4.617, 12.456], [3.65, 6.22, 12.954], [3.908, 1.42, 11.549], [1.352, 7.004, 6.533], [7.817, 1.752, 6.296], [5.42, 7.312, 5.445], [9.778, 3.491, 6.58], [0.677, 9.939, 10.993], [3.579, 0.453, 6.09], [8.06, 2.634, 12.375], [2.006, 3.444, 6.47], [3.32, 7.658, 10.402], [9.753, 10.49, 5.938], [1.272, 7.04, 8.166], [3.61, 7.683, 12.065], [5.799, 8.831, 6.011], [4.391, 10.478, 11.96], [2.869, 7.014, 5.984], [2.349, 1.572, 12.046], [7.788, 0.97, 9.062], [6.238, 1.427, 8.85], [0.658, 9.84, 6.434], [8.148, 4.388, 10.316], [2.009, 0.063, 5.88], [10.494, 6.341, 10.551], [0.725, 9.852, 8.044], [8.045, 0.628, 10.583], [6.441, 8.858, 12.742], [3.978, 0.544, 7.668], [3.627, 3.347, 6.292], [9.815, 6.667, 12.066], [1.544, 1.124, 9.611], [5.976, 8.555, 7.604], [4.214, 4.76, 5.693], [7.401, 4.099, 7.803], [0.193, 7.106, 13.313], [8.708, 7.867, 11.914], [3.994, 1.76, 9.97], [8.099, 4.183, 11.921], [1.068, 5.968, 9.375], [8.745, 1.225, 11.915], [4.077, 5.124, 11.849], [1.393, 9.984, 9.49], [9.174, 5.194, 12.499], [4.566, 9.791, 5.529], [4.319, 6.324, 6.189], [10.256, 1.782, 11.704], [2.518, 6.27, 10.118], [6.848, 4.327, 23.023], [9.435, 2.574, 24.122], [4.185, 9.576, 24.114], [0.308, 2.741, 20.369], [9.437, 9.574, 24.119], [8.288, 0.828, 24.547], [5.439, 6.075, 22.538], [2.717, 6.076, 22.734], [1.601, 4.327, 23.026], [5.372, 6.186, 20.439], [4.052, 4.718, 20.013], [7.879, 4.253, 19.504], [9.434, 6.073, 24.121], [5.479, 4.33, 24.498], [4.817, 1.3, 16.279], [9.886, 0.322, 17.459], [0.228, 7.829, 24.488], [1.44, 7.78, 20.94], [6.839, 6.1, 19.068], [1.601, 7.828, 23.018], [3.921, 0.573, 21.107], [8.287, 4.327, 24.55], [8.949, 9.829, 19.721], [0.228, 4.322, 24.495], [9.488, 7.631, 20.534], [8.963, 2.306, 19.602], [1.173, 6.706, 15.022], [9.764, 4.757, 17.095], [0.898, 0.802, 20.757], [6.85, 7.822, 23.019], [2.829, 7.07, 16.482], [2.714, 2.579, 22.738], [6.558, 4.485, 20.994], [7.056, 1.14, 17.276], [2.324, 5.856, 13.684], [0.19, 2.569, 22.54], [4.725, 2.197, 20.434], [7.969, 6.073, 22.728], [6.577, 0.793, 20.823], [5.435, 2.585, 22.538], [6.851, 0.827, 23.02], [2.714, 9.578, 22.726], [7.753, 0.804, 19.127], [5.477, 0.828, 24.486], [6.006, 2.902, 16.945], [0.285, 9.379, 20.442], [8.288, 7.82, 24.547], [6.189, 2.908, 19.047], [7.964, 2.579, 22.733], [3.038, 7.831, 24.545], [6.437, 9.414, 15.998], [4.185, 2.578, 24.124], [6.513, 7.936, 20.89], [1.599, 0.827, 23.02], [1.464, 8.961, 18.538], [3.038, 0.825, 24.545], [5.948, 7.029, 16.302], [0.187, 9.578, 22.534], [5.479, 7.827, 24.491], [5.107, 9.62, 20.376], [7.961, 7.871, 19.247], [3.037, 4.33, 24.555], [4.186, 6.078, 24.124], [0.294, 6.04, 20.373], [5.437, 9.573, 22.531], [3.811, 3.946, 17.467], [8.945, 6.213, 16.077], [6.533, 9.439, 18.768], [0.194, 6.072, 22.541], [9.452, 5.841, 18.728], [0.228, 0.822, 24.494], [7.961, 9.574, 22.737], [0.738, 5.02, 15.848], [8.387, 8.187, 17.359], [1.498, 4.379, 20.905], [0.805, 3.717, 18.458], [4.766, 6.255, 14.109], [1.934, 0.488, 16.39], [7.392, 6.443, 14.258], [5.427, 10.327, 17.134], [4.137, 8.979, 17.271], [4.134, 7.79, 19.657], [4.347, 7.711, 15.752], [4.832, 0.617, 18.865], [2.804, 2.572, 19.63], [6.19, 5.24, 14.246], [0.783, 9.88, 16.981], [0.514, 8.562, 15.782], [6.126, 3.904, 15.302], [4.75, 9.113, 12.936], [2.88, 7.687, 18.257], [2.687, 4.223, 18.792], [4.061, 8.801, 14.459], [9.488, 4.403, 20.752], [8.006, 3.798, 17.424], [2.013, 6.073, 18.854], [7.654, 7.54, 15.751], [8.423, 8.676, 14.534]]}, "structure_after_r2SCAN": {"cell_angstrom": [10.5, 10.5, 30.0], "elements": "Si O Si O O Si Si O Si O O O O Si O Si O O O O Si O Si O O Si Si Si O O O O Si O O Si O O O Si O O O Si O Si O O O O O O O Si Si O O O O O O O Si Si Si O Si O O Si O O Hf Hf Hf Hf Hf O O O Hf Hf O Hf Hf O O O O O O Hf O O O O O O Hf Hf O Hf O O O O O O Hf O O O Hf O Hf O Hf Hf O O O O O Hf O Hf O O O O O Hf Hf O Hf Hf O O O O O O O O O O O O O O O W O O Al O O Al W O O Al Al W O O O O W O", "tags": "11110010100100000000010111100001010100101010001010110011000111111111001122212222211122112112121211111212111212122212112122121212122112212111212211111111111111111111111111", "positions_angstrom": [[7.011, 4.758, 9.237], [4.852, 2.692, 12.169], [1.135, 1.089, 11.151], [8.784, 10.499, 12.852], [0.617, 8.298, 5.937], [5.634, 7.336, 8.617], [5.266, 4.115, 11.569], [6.863, 6.361, 9.067], [8.174, 8.969, 12.892], [8.092, 10.269, 8.013], [0.619, 5.64, 6.072], [4.881, 7.798, 9.935], [3.835, 1.949, 5.446], [0.667, 4.243, 6.903], [4.625, 6.351, 7.791], [8.202, 0.136, 6.419], [4.425, 3.103, 7.688], [7.179, 9.641, 5.607], [0.771, 4.534, 8.501], [8.822, 2.155, 8.647], [4.677, 1.736, 8.526], [5.682, 4.166, 10.001], [8.435, 2.931, 7.28], [2.636, 8.942, 9.717], [6.61, 4.651, 12.448], [3.77, 6.307, 12.995], [3.961, 1.462, 11.559], [1.352, 7.004, 6.533], [7.817, 1.752, 6.296], [5.42, 7.312, 5.445], [9.778, 3.491, 6.58], [0.7, 9.979, 10.97], [3.579, 0.453, 6.09], [8.106, 2.636, 12.357], [2.006, 3.444, 6.47], [3.348, 7.677, 10.427], [9.753, 10.49, 5.938], [1.272, 7.04, 8.166], [3.683, 7.746, 12.08], [5.799, 8.831, 6.011], [4.5, 10.538, 11.964], [2.869, 7.014, 5.984], [2.391, 1.572, 12.031], [7.788, 0.97, 9.062], [6.238, 1.427, 8.85], [0.658, 9.84, 6.434], [8.174, 4.384, 10.295], [2.009, 0.063, 5.88], [10.535, 6.326, 10.526], [0.725, 9.852, 8.044], [8.062, 0.632, 10.582], [6.597, 8.912, 12.718], [3.978, 0.544, 7.668], [3.627, 3.347, 6.292], [9.903, 6.636, 12.048], [1.608, 1.132, 9.572], [5.976, 8.555, 7.604], [4.214, 4.76, 5.693], [7.401, 4.099, 7.803], [0.318, 7.045, 13.264], [8.824, 7.86, 11.874], [4.018, 1.786, 9.978], [8.151, 4.185, 11.898], [1.108, 5.963, 9.367], [8.818, 1.254, 11.871], [4.158, 5.205, 11.878], [1.423, 9.995, 9.474], [9.265, 5.156, 12.46], [4.566, 9.791, 5.529], [4.319, 6.324, 6.189], [10.305, 1.849, 11.595], [2.556, 6.286, 10.116], [7.058, 4.304, 22.96], [9.646, 2.551, 24.059], [4.396, 9.553, 24.051], [0.516, 2.714, 20.305], [9.648, 9.55, 24.056], [8.499, 0.804, 24.484], [5.649, 6.052, 22.476], [2.928, 6.053, 22.671], [1.812, 4.304, 22.963], [5.61, 6.141, 20.381], [4.296, 4.682, 19.957], [8.135, 4.249, 19.428], [9.645, 6.05, 24.058], [5.69, 4.307, 24.435], [5.14, 1.252, 16.172], [10.309, 0.377, 17.395], [0.439, 7.806, 24.425], [1.662, 7.762, 20.876], [7.086, 6.093, 19.013], [1.812, 7.804, 22.955], [4.148, 0.54, 20.999], [8.498, 4.304, 24.487], [9.199, 9.829, 19.624], [0.439, 4.299, 24.432], [9.723, 7.622, 20.473], [9.184, 2.294, 19.518], [1.189, 6.705, 15.062], [10.04, 4.767, 17.0], [1.126, 0.785, 20.709], [7.061, 7.799, 22.956], [3.037, 7.106, 16.467], [2.925, 2.556, 22.675], [6.809, 4.462, 20.92], [7.366, 1.111, 17.212], [2.483, 5.963, 13.777], [0.401, 2.546, 22.477], [4.965, 2.171, 20.359], [8.18, 6.05, 22.665], [6.792, 0.774, 20.775], [5.646, 2.562, 22.475], [7.062, 0.804, 22.957], [2.925, 9.554, 22.663], [7.962, 0.792, 19.091], [5.688, 0.805, 24.424], [6.313, 2.87, 16.879], [0.524, 9.371, 20.369], [8.499, 7.797, 24.484], [6.443, 2.891, 18.962], [8.174, 2.555, 22.67], [3.249, 7.807, 24.482], [6.774, 9.362, 15.953], [4.396, 2.555, 24.061], [6.738, 7.919, 20.834], [1.81, 0.803, 22.957], [1.76, 8.961, 18.491], [3.248, 0.802, 24.482], [6.217, 7.014, 16.238], [0.398, 9.555, 22.471], [5.689, 7.804, 24.428], [5.337, 9.59, 20.312], [8.188, 7.868, 19.22], [3.248, 4.307, 24.492], [4.397, 6.054, 24.061], [0.525, 6.02, 20.32], [5.648, 9.549, 22.468], [4.012, 3.963, 17.408], [9.528, 6.354, 15.893], [6.797, 9.413, 18.709], [0.404, 6.049, 22.478], [9.715, 5.791, 18.661], [0.439, 0.799, 24.431], [8.172, 9.551, 22.674], [1.132, 4.944, 15.928], [8.655, 8.084, 17.318], [1.727, 4.35, 20.839], [1.031, 3.673, 18.424], [4.961, 6.354, 14.09], [2.372, 0.502, 16.348], [7.697, 6.324, 14.309], [5.72, 10.297, 17.059], [4.456, 8.952, 17.229], [4.379, 7.751, 19.594], [4.561, 7.697, 15.707], [5.127, 0.604, 18.773], [3.066, 2.538, 19.544], [6.346, 5.288, 14.273], [1.181, 9.919, 16.913], [0.809, 8.673, 15.666], [6.269, 3.912, 15.257], [4.909, 9.191, 12.94], [3.114, 7.648, 18.225], [2.904, 4.2, 18.741], [4.306, 8.87, 14.483], [9.709, 4.382, 20.706], [8.238, 3.83, 17.306], [2.24, 6.05, 18.82], [7.922, 7.552, 15.703], [8.654, 8.654, 14.444]]}, "run_times": ["melt and quench of 2 cells with the learned potential PET-MAD, 64 runs (170 atoms): 2,884 to 5,459 s each on 4 vCPUs (AMD EPYC).", "r²SCAN relaxation, 127 runs (170 atoms): 126 to 1,342 s each on 16 vCPUs (AMD EPYC, Intel Xeon).", "HSE06 single point, 4 runs (170 atoms): 478 to 1,537 s each on 16 vCPUs (AMD EPYC, Intel Xeon)."]}